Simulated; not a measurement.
{"step": "Si–H + H₂O → Si–OH + H₂", "site": "a dangling bond on Si, backed by three Si (a centre of the Pb family)", "place": "0.9 Å into the Si₀.₇₅Ge₀.₂₅ from interface 1, strained Si₀.₇₅Ge₀.₂₅(110) under SiO₂", "stack": "SiO₂ on strained Si₀.₇₅Ge₀.₂₅(110)", "series": ["a molecule that takes the H off one passivated site (at H121, a dangling bond on Si, backed by three Si (a centre of the Pb family)) in a stack of SiO₂ on strained Si₀.₇₅Ge₀.₂₅(110), by the molecule", "the step X–H + H₂O → X–OH + H₂ (X is the site's own atom), at the dangling bonds in a stack of SiO₂ on strained Si₀.₇₅Ge₀.₂₅(110)"], "model": "The clean cell has 231 atoms and is 10.9 × 11.5 Å in the plane. It repeats 19 Å of Si₀.₇₅Ge₀.₂₅ and 12 Å of amorphous SiO₂, with no vacuum. In the plane the Si₀.₇₅Ge₀.₂₅ has r²SCAN's lattice constant of Si (a = 5.444 Å). The alloy has its share of Ge in each plane, at random, but its atoms that bond to the film's anions are all Si, and so are those that bear H. Its band edges are those of a 16-atom cell, which in r²SCAN lay within 0.06 eV (about 10% of the gap) of the mean of six random 64-atom ones. The film is one small, fully bonded network of about 2.3 g/cm³, which stands in for the glass. The channel's atoms with one, two and three bonds to O number 10, 1 and 0 at interface 1, and 10, 0 and 0 at interface 2. The cell has the bonds of a model of SiO₂ on Si(110). That is one of 48 networks that were annealed by switching bonds under a model of springs, with six H atoms on chosen sorts of site. The learned potential PET-MAD relaxed the lowest, and r²SCAN chose among eight for a low energy, a clean gap, a small field in the channel and a usual density. The cell was aged until 47 anneals and pushes with PET-MAD proposed nothing that r²SCAN put 0.01 eV lower. r²SCAN then relaxed its atoms and its period. A real interface has many local structures, and this is only one.", "method": "Plane-wave PAW DFT in our DFT code, with waves that fade out about a cutoff of 510 eV and end at 561, the one k-point (¼, ¼, ¼) and 0.01 eV of Gaussian smearing. A model of springs sketched routes for this step, with its possible partners and the sides from which they meet. A learned potential followed those, and proposed 4 routes. The meta-GGA r²SCAN took a single point at each one's top, and relaxed the ends of each, with all atoms free in a fixed lattice. It ran a climbing-image nudged elastic band of five inner images on 3 of them, and the one with about the lowest top is given, with a preference for the named bonds and for low ends. The screened hybrid HSE06 then relaxed that route's ends and band again. The values in the double range-separated hybrid HISS are single points on HSE06's structures. The values in r²SCAN+rVV10 and the GGA RPBE are single points on r²SCAN's structures. The periodic images of each stage's fitted dipole are removed by this study's own model of layered dielectrics. Every functional's start, top and end were solved with a search for lower electronic states. This is one step at one site of one model, and another mechanism can be lower. The energies have no vibrations, tunnelling or temperature.", "known_errors": "Against 10 measured activation energies of H₂'s reaction with dangling bonds and of the H's loss, with zero-point terms, HSE06 was 0.35 eV off on average (16% of their size). That missed our marks, but beat predicting no change between like cases. The others' mean misses were: HISS 0.36 eV (17%), r²SCAN 0.39 eV (18%). At the Si and Ge of a channel, its barriers counted from H₂ in the gas were on average 0.33 eV too low (21%), and its energies to free an H atom 0.48 eV too high (18%). Some of the measured barriers count from H₂ dissolved in the oxide, which could move that first error by 0.1 eV (6%) either way. Those are all in Si, SiGe, SiC or SiO₂, and no other material's, passivant's or step's energy was checked. In 162 cases drawn at random, a wider search from another seed found a top over 0.1 eV lower in r²SCAN for 11, by up to 1.05 eV (65% of its barrier). In 124 cases, VASP's r²SCAN barrier on the same structures differed by 0.01 eV on average (0.9%).", "conventions": "The reaction energy is the end's less the start's. Each is this route's own local minimum, with the reactants or the products side by side, and their lowest form can lie well under it. Atoms keep their numbers in the clean stack, but for added ones and the site's own H, which follow those, and z runs across the layers. Each near atom is given in one periodic image, so a bond may cross the cell's edge. An IAO charge is an atom's charge in our DFT code's intrinsic atomic orbitals.", "bonds_in_HSE06": {"broken": ["Si110–H232", "O233–H235"], "formed": ["Si110–O233", "H232–H235"]}, "barrier_eV": {"HSE06": 1.54, "HISS": 1.69, "r²SCAN": 1.52, "r²SCAN+rVV10": 1.52, "RPBE": 1.49}, "reverse_barrier_eV": {"HSE06": 1.85, "HISS": 2.03, "r²SCAN": 1.89, "r²SCAN+rVV10": 1.88, "RPBE": 1.83}, "reaction_energy_eV": {"HSE06": -0.31, "HISS": -0.34, "r²SCAN": -0.37, "r²SCAN+rVV10": -0.36, "RPBE": -0.35}, "eV over the neutral passivated site alone and H₂O in the gas": {"start": {"HSE06": 0.04, "HISS": 0.01, "r²SCAN": -0.21, "r²SCAN+rVV10": -0.43, "RPBE": 0.39}, "top": {"HSE06": 1.58, "HISS": 1.7, "r²SCAN": 1.3, "r²SCAN+rVV10": 1.09, "RPBE": 1.88}, "end": {"HSE06": -0.27, "HISS": -0.33, "r²SCAN": -0.59, "r²SCAN+rVV10": -0.79, "RPBE": 0.05}}, "agreement_of_the_functionals": {"spread_of_the_barrier": "0.20 eV, or 13% of HSE06's barrier", "all_give_the_reaction_energy_one_sign": true}, "paths": {"HSE06": {"distance_along_it_angstrom": [0.0, 2.82, 5.58, 7.78, 10.47, 11.61, 13.44], "uncorrected_energy_eV": [0.0, 0.65, 1.54, -0.09, -0.28, -0.3, -0.31], "lengths_angstrom": {"Si110–H232": [1.49, 1.48, 1.74, 2.91, 3.82, 4.08, 4.5], "Si110–O233": [5.0, 3.5, 1.81, 1.65, 1.65, 1.65, 1.65], "H232–H235": [3.26, 1.95, 1.14, 0.74, 0.74, 0.74, 0.74], "O233–H235": [0.96, 0.96, 1.14, 2.55, 3.23, 3.5, 3.27]}}, "r²SCAN": {"distance_along_it_angstrom": [0.0, 2.08, 4.13, 5.86, 8.11, 10.57, 12.35], "uncorrected_energy_eV": [0.0, 0.42, 0.93, 1.52, -0.16, -0.32, -0.37], "lengths_angstrom": {"Si110–H232": [1.5, 1.49, 1.5, 1.74, 2.95, 3.58, 4.51], "Si110–O233": [5.02, 4.05, 2.84, 1.83, 1.66, 1.66, 1.66], "H232–H235": [3.29, 2.02, 1.88, 1.15, 0.74, 0.74, 0.74], "O233–H235": [0.97, 0.96, 0.96, 1.14, 2.56, 3.4, 3.28]}}}, "hydrogen's_vibrations_in_r²SCAN": {"moving_atoms_with_all_others_held": ["H232", "H235"], "harmonic_modes_per_cm": {"start": [549, 593, 622, 1135, 2107, 3626], "top": ["1212i", 551, 990, 1250, 1603, 1870], "end": [191, 220, 296, 383, 426, 4428]}, "zero_point_energy_to_add_eV": {"barrier": {"H": -0.147, "D": -0.104}, "reverse_barrier": {"H": 0.02, "D": 0.014}, "reaction_energy": {"H": -0.167, "D": -0.118}}}, "rates": {"about": "Estimates as (kT/h) exp(−barrier/kT), with any zero-point term above, and with no entropy or tunnelling. They are for atoms that already lie as at that end, so the supply of a reactant isn't in them. A barrier under 0.15 eV has none, nor has a path with no top between its ends, or an end that is held or that lies over a dip. The isotope ratio is from the harmonic partition functions of the modes above. An error of 0.1 eV is a factor of 18 at 125 °C, and of 6 at 400 °C.", "forward at 125 °C": {"log10_per_second": {"HSE06": -4.7, "HISS": -6.6, "r²SCAN": -4.5, "r²SCAN+rVV10": -4.5, "RPBE": -4.1}, "spread_in_decades": 2.5, "rate_over_that_with_D_for_every_moving_H": 4.2}, "forward at 400 °C": {"log10_per_second": {"HSE06": 2.7, "HISS": 1.6, "r²SCAN": 2.9, "r²SCAN+rVV10": 2.9, "RPBE": 3.1}, "spread_in_decades": 1.5, "rate_over_that_with_D_for_every_moving_H": 2.6}, "reverse at 125 °C": {"log10_per_second": {"HSE06": -10.8, "HISS": -13.0, "r²SCAN": -11.3, "r²SCAN+rVV10": -11.1, "RPBE": -10.5}, "spread_in_decades": 2.5, "rate_over_that_with_D_for_every_moving_H": 1.9}, "reverse at 400 °C": {"log10_per_second": {"HSE06": -0.9, "HISS": -2.2, "r²SCAN": -1.2, "r²SCAN+rVV10": -1.1, "RPBE": -0.7}, "spread_in_decades": 1.5, "rate_over_that_with_D_for_every_moving_H": 2.0}}, "electrons_in_HSE06": {"gap of Si₀.₇₅Ge₀.₂₅, eV": 0.9, "start": {"iao_charges": {"H232": -0.08, "O233": -0.76, "H234": 0.38, "H235": 0.38, "Si110": 0.02}}, "top": {"iao_charges": {"H232": -0.22, "O233": -0.73, "H234": 0.39, "H235": 0.31, "Si110": 0.37}}, "end": {"iao_charges": {"H232": -0.01, "O233": -0.83, "H234": 0.39, "H235": 0.01, "Si110": 0.52}}}, "ends_in_HSE06": {"start": [{"atom": "H232", "bonds_angstrom": {"Si110": 1.493}}, {"atom": "O233", "bonds_angstrom": {"H234": 0.962, "H235": 0.962}, "bond_angles_degrees": [105.0]}, {"atom": "H234", "bonds_angstrom": {"O233": 0.962}}, {"atom": "H235", "bonds_angstrom": {"O233": 0.962}}, {"atom": "Si110", "bonds_angstrom": {"H232": 1.493, "Si120": 2.343, "Si111": 2.35, "Si99": 2.365}, "bond_angles_degrees": [107.2, 108.5, 109.5, 109.8, 110.4, 111.3]}], "end": [{"atom": "H232", "bonds_angstrom": {"H235": 0.742}}, {"atom": "O233", "bonds_angstrom": {"H234": 0.964, "Si110": 1.65}, "bond_angles_degrees": [118.3]}, {"atom": "H234", "bonds_angstrom": {"O233": 0.964}}, {"atom": "H235", "bonds_angstrom": {"H232": 0.742}}, {"atom": "Si110", "bonds_angstrom": {"O233": 1.65, "Si120": 2.348, "Si111": 2.352, "Si99": 2.372}, "bond_angles_degrees": [107.5, 108.1, 108.6, 108.6, 110.4, 113.5]}]}, "near_atoms_in_HSE06_angstrom": {"start": {"H235": [-3.2, -0.67, 0.55], "H232": [-0.31, 0.07, -0.76], "O233": [-3.65, 0.17, 0.68], "H234": [-2.98, 0.84, 0.5], "Si110": [0.61, 0.1, -1.93], "O223": [-0.44, 0.02, 2.43], "O182": [-0.99, 2.43, 1.52], "O222": [-1.58, -2.15, 1.79], "O186": [-2.41, 2.28, -0.66], "Si111": [1.95, -1.84, -1.94], "O227": [-0.35, -3.36, -0.38], "Si120": [1.92, 2.04, -1.9], "Si154": [-1.71, -3.01, 0.44], "Si156": [-1.43, -1.11, 3.03], "O197": [-2.65, -2.11, -0.54], "O170": [2.91, -1.92, -0.6], "Si157": [-1.55, 3.29, 0.29], "O179": [2.81, 2.11, -0.51], "Si99": [-0.74, 0.08, -3.88], "O180": [3.11, -0.09, 2.89], "Si109": [-3.56, -1.84, -1.9], "Si119": [-3.33, 2.11, -2.05], "O191": [-2.78, -0.42, 3.58], "Si155": [3.9, -2.78, 0.32], "Si112": [-4.73, 0.23, -1.88], "O207": [3.14, -3.93, 1.16], "Si132": [4.21, -1.27, 2.87], "O161": [4.94, 0.69, -0.87], "O166": [4.77, 2.01, 1.34], "O194": [3.53, -2.49, 3.64], "O183": [-4.44, 1.62, 3.34], "O160": [-0.28, -4.37, 3.83], "O171": [1.13, -5.44, 1.86]}, "top, those over 0.1 Å from the start": {"H235": [0.0, 0.0, 0.0], "H232": [1.13, 0.02, -0.08], "O233": [-0.85, -0.03, -0.76], "H234": [-1.46, 0.75, -0.71], "Si110": [0.66, 0.08, -1.76], "O186": [-2.41, 2.17, -0.68], "O197": [-2.79, -2.17, -0.47], "O179": [2.91, 2.11, -0.57], "O161": [5.12, 0.69, -0.75]}, "end, those over 0.1 Å from the start": {"H235": [1.21, -1.63, 1.7], "H232": [1.29, -2.36, 1.77], "O233": [-0.41, -0.01, -0.64], "H234": [-1.13, 0.62, -0.57], "O179": [2.9, 2.03, -0.58], "Si112": [-4.72, 0.24, -1.98], "O161": [5.15, 0.67, -0.76]}}, "other_routes_in_r²SCAN": ["Its top lies 0.06 eV over the given one's.", "Its top lies 0.19 eV over the given one's."], "run_times": ["r²SCAN relaxation in our DFT code (231 atoms): 51 s on 16 vCPUs (AMD EPYC).", "r²SCAN single point with a search for lower states in our DFT code, 4 runs (231 to 234 atoms): 155 to 258 s each on 16 vCPUs (AMD EPYC, Intel Xeon).", "sketches of the reaction's routes from a model of springs: 4 s on 2 vCPUs (AMD EPYC).", "searches for saddles and their ends with a learned potential, and not DFT (234 atoms): 85 s on one shared H100.", "r²SCAN single point in our DFT code, 4 runs (234 atoms): 39 to 88 s each on 16 vCPUs (AMD EPYC, Intel Xeon).", "r²SCAN relaxation of a reaction's end in our DFT code, 8 runs (234 atoms): 78 to 331 s each on 16 vCPUs (AMD EPYC, AMD EPYC 9755, Intel Xeon 6975P-C).", "r²SCAN elastic band in our DFT code, 3 runs (234 atoms): 1,445 to 2,124 s each on 16 vCPUs (Intel Xeon).", "HSE06 relaxation in our DFT code (231 atoms): 279 s on 16 vCPUs (AMD EPYC).", "HSE06 single point with a search for lower states in our DFT code (231 atoms): 31 s on one H200.", "HSE06 relaxation of a reaction's end in our DFT code, 2 runs (234 atoms): 479 to 481 s each on 16 vCPUs (AMD EPYC, Intel Xeon).", "HSE06 elastic band in our DFT code (234 atoms): 4,416 s on 32 vCPUs (AMD EPYC).", "HSE06 single point with a search for lower states in our DFT code, 3 runs (234 atoms): 33 to 41 s each on one H100.", "HISS single point with a search for lower states in our DFT code, 3 runs (234 atoms): 48 s each on one H100.", "HISS single point with a search for lower states in our DFT code (231 atoms): 48 s on one H200.", "RPBE single point with a search for lower states in our DFT code, 4 runs (231 to 234 atoms): 91 to 196 s each on 16 vCPUs (AMD EPYC, Intel Xeon).", "r²SCAN+rVV10 single point with a search for lower states in our DFT code, 4 runs (231 to 234 atoms): 123 to 243 s each on 16 vCPUs (AMD EPYC, Intel Xeon).", "r²SCAN displacements of hydrogen in our DFT code, 3 runs (234 atoms): 557 to 615 s each on 16 vCPUs (Intel Xeon)."]}